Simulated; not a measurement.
{"formula": "Y2SiBr2", "space_group": "P-3m1", "property": "relaxed structure and formation energy", "method": {"name": "r²SCAN+rVV10", "program": "dft", "known_error": "On layered crystals in our tests, it missed measured formation enthalpies by 0.08 eV per atom and volumes by 1.9% on average. Its competing phases and elements may have used any of our builds. Put on one zero, their energies agreed within 0.13 meV per atom in nine of ten, but about one magnetic run in fifty ended in another state."}, "notes": ["The hull is built from a list of measured and predicted phases of these elements, in the same method. Most of those were relaxed by a learned potential and then loosely by DFT, which in a few left the potential's cell as it was.", "In our tests the cohesive energies of 22 transition metals missed by 0.4 eV per atom on average, and a compound carries its elements' errors in proportion.", "Our list of phases has no other structure of this formula, so none was compared."], "caution": "Some of these results are doubtful; see the notes after them.", "structure": {"cell": {"a": 4.103, "c": 9.821}, "sites": [["Y", "2d", "1/3", "2/3", 0.162], ["Si", "1a", 0, 0, 0], ["Br", "2d", "1/3", "2/3", 0.6593]], "relaxed_in": "r²SCAN+rVV10", "before_relaxation": {"source": "a calculated one from the Alexandria database", "space_group": "P-3m1", "cell": {"a": 4.121, "c": 10.593}, "sites": [["Y", "2d", "1/3", "2/3", 0.1505], ["Si", "1a", 0, 0, 0], ["Br", "2d", "1/3", "2/3", 0.6821]]}}, "values": {"formation_energy_eV_per_atom": -1.602, "energy_above_hull_meV_per_atom": 0, "cohesive_energy_eV_per_atom": 4.9, "band_gap_eV": 0.15, "gap_is_direct": false, "least_direct_gap_eV": 0.57, "density_g_per_cm3": 4.24, "volume_Å3_per_atom": 28.63, "magnetic_order": "none", "dimensions_of_bonding": 2, "is_polar": false, "nearest_neighbours_Å": {"Y–Si": 2.85, "Y–Br": 2.95}, "neighbours": {"Y": "3 Si at 2.85 Å and 3 Br at 2.95 Å", "Si": "6 Y at 2.85 Å [octahedron]", "Br": "3 Y at 2.95 Å"}, "shortest_distances_of_other_pairs_Å": {"Y–Y": 3.97}, "lowest_mixture_of_other_formulas": [{"formula": "Y4SiBr6", "space_group": "Pbam", "share_of_atoms": 0.733, "formation_energy_eV_per_atom": -1.812, "structure_is_by_analogy": true}, {"formula": "YSi", "space_group": "Cmcm", "share_of_atoms": 0.267, "formation_energy_eV_per_atom": -0.925, "structure_is_from": "the Materials Project"}], "energy_above_that_mixture_meV_per_atom": -27}, "notes_on_the_results": {"notes": ["DFT reaches this structure both by itself and after a learned potential has taken the relaxation's first steps. No distortion of lower symmetry was looked for, except any that an order of spins or orbitals brings, so the crystal may be unstable against one.", "With a gap as narrow as this crystal's, r²SCAN+rVV10 can put the wrong valley lowest, as it does in Ge.", "Through its 3 Br, Y shares corners with 6 Y (Y–Br–Y 88°). That count leaves out Si.", "The strongest bonds, judged by their lengths, form layers, and the shortest contact between those is Br–Br at 3.93 Å.", "The formation energy is relative to hcp Y (ferromagnetic in r²SCAN+rVV10, unlike the real metal; the moments lower that metal by about 40 meV per Y atom), diamond Si and solid Br₂.", "No moments survive from a start with parallel spins.", "The band gap is indirect, from Γ to M. The least direct gap lies at M.", "In r²SCAN+rVV10, a gap as narrow as this crystal's is often half the real one, or less."]}, "run_times": {"relaxation_and_ground_state": ["The learned potential PET-MAD, first guess at the structure, which DFT may not use (5 atoms): 15 s on 4 vCPUs (AMD EPYC).", "r²SCAN+rVV10 single point, 6 runs (5 atoms): from 4 s (400 k-points) to 10 s (72 k-points, spin-polarised) on 4 vCPUs, summing to 39 s.", "r²SCAN+rVV10 relaxation, 4 runs (5 atoms): from 4 s (72 k-points, 2 steps) to 17 s (243 k-points, 6 steps) on 4 vCPUs, summing to 38 s.", "r²SCAN+rVV10 single point with band energies, 2 runs (5 atoms, 243 k-points): 4 s (bands at 26 k-points) and 13 s (bands at 111 k-points) on 4 vCPUs.", "Together these used 7.3 vCPU-minutes."]}}